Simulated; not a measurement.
{"formula": "V2O3F", "space_group": "Amm2", "property": "Bader charges", "method": {"name": "r²SCAN+U (U = 1 eV on V), with Bader's analysis of the density", "program": "our DFT code", "known_error": "In our tests on over 100 crystals, our DFT code's and VASP's mean charges of an element differed by 0.01 e in the median, and by about 0.3 e at most, in perchlorates, where our DFT code's match a calculation with all the electrons."}, "notes": ["Sites are numbered by element in the order of the structure's list, and are given only where an element's atoms differ by 0.05 e or more.", "A Bader charge is not an oxidation state: in a salt it's usually smaller, and in an alloy it also counts how the atoms share the space.", "Our own script averages the atoms' charges, and gives any maximum of the density on a bond between two like atoms of a non-metal or metalloid to those atoms.", "The remaining notes are on the crystal's structure and ground state.", "In our tests on oxides, the gap in r²SCAN with a U missed measured ones by 0.5 eV on average, and was about as often too wide as too narrow.", "r²SCAN+U can choose the wrong magnetic order, or give one to a crystal that really has none."], "caution": "The crystal's structure or ground state is in some doubt; see the notes after the results.", "values": {"mean_charges_e": {"V": 2.12, "O": -1.15, "F": -0.78}, "charges_of_unlike_sites_e": {"V1": 2.19, "V2": 2.05}, "mean_basin_volumes_Å3": {"V": 7.4, "O": 12.1, "F": 11.6}}, "structure": {"cell": {"a": 2.984, "b": 6.293, "c": 6.684}, "sites": [["V", "2a", 0, 0, 0], ["V", "2b", 0.5, 0, 0.4554], ["O", "2a", 0, 0, 0.2628], ["O", "4e", 0.5, 0.1942, 0.9601], ["F", "2a", 0, 0, 0.6617]], "relaxed_in": "r²SCAN+U (U = 1 eV on V)", "starting_structure": "a calculated one from the Alexandria database"}, "ground_state": {"method": "r²SCAN+U", "program": "our DFT code", "energy_above_hull_meV_per_atom": 5, "magnetic_order": "ferromagnetic"}, "notes_on_the_results": {"notes": ["The remaining notes are on the crystal's structure and ground state.", "The crystal lies 5 meV per atom above another structure of this formula, one from the Materials Project in space group Imma."]}, "run_times": {"this_property": ["Our DFT code, r²SCAN+U single point with Bader charges (6 atoms, 768 k-points, spin-polarised): 52 s on 4 vCPUs (AMD EPYC)."]}}